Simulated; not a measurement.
{"material": "Pmmn Ag₃Sn(001) on P-62m Pd₂Ge(11-21)", "family": "joints between two conductors", "design": {"substrate": "Pd2Ge", "film": "Ag3Sn", "fit": 1}, "method": "One abrupt interface between two stoichiometric slabs in vacuum, at 0 K, with the film strained to the substrate. Indices are on the axes of each space group's standard setting. Each crystal was relaxed beforehand in r²SCAN+rVV10 in VASP. The learned potential PET-MAD ranked its faces and endings, and with D3 chose the arrangement, and but for magnetic metals and some other magnets set the film's thinning and inner displacements and each slab's far face, which DFT holds as they are. r²SCAN+rVV10 in our DFT code (PAW, 480 eV, dipole correction) relaxed up to 6 Å on each side of the interface, and the same atoms of each slab alone, for up to three pairs of endings. The values are those of the pair with the highest work of separation less the cost of its two cuts, which is the potential's less what the bare slabs gain in DFT.", "check_against_measurements": {"summary": "The works were compared with published values for 30 pairs. The 6 pairs of solid elements, whose values rest on estimated surface energies, were 0.27 J/m² off (root mean square), but the 24 of a metal on a carbide, nitride or boride, mostly measured as liquid drops and then raised by 28% (the median by which the solid metals' calculated surface energies exceed their liquids' measured surface tensions), were 1.3 J/m² too high on average, and their differences hardly beat predicting none (1.15 against 1.26 J/m²). The work functions of 41 faces, nearly all of elements, were 0.31 eV off, and 0.11 eV too low on average. Works between other compounds, and the distance, are unchecked. About a fifth of the library was added after this comparison: most of its magnets, ordered alloys and semimetals, every crystal of over 24 atoms, and those with Pr, Nd or a noble gas.", "properties": {"work of separation": {"bar": "missed, with an error in a change of 1.18 J/m², against a bar of 0.45 and 1.44 for predicting no change", "least_change_taken_as_resolved": "1.45 J/m²"}, "contact potential": {"bar": "missed, with an error in a change of 0.41 eV, against a bar of 0.30 and 0.82 for predicting no change", "least_change_taken_as_resolved": "0.45 eV"}}}, "warnings": ["Nothing tests how far the two crystals would react in time, or whether this interface could be grown. Other faces, endings or oxygen contents can give very different values."], "substrate": {"formula": "Pd2Ge", "space_group": "P-62m", "lattice_lengths_A": [6.668, 6.668, 3.485], "face": "(11-21)", "cells_in_the_ending": 1, "outer_planes_before_relaxing": "Pd₂Ge₂, Pd₃ at 0.7 Å, PdGe at 1.2 Å, Pd₂Ge₂ at 2.5 Å", "on_the_relaxed_bare_face": "each element's outermost atom lies at a depth of 0.0 Å for Ge and 0.1 Å for Pd", "bare_work_function_eV": 4.94}, "film": {"formula": "Ag3Sn", "space_group": "Pmmn", "lattice_lengths_A": [4.764, 6.022, 5.165], "face": "(001)", "cells_in_the_ending": 1, "outer_planes_before_relaxing": "AgSn, Ag₂ at 0.9 Å, Ag₂ at 2.6 Å", "on_the_relaxed_bare_face": "each element's outermost atom lies at a depth of 0.0 Å for Sn and 0.2 Å for Ag", "note": "The lattice lengths are the unstrained crystal's, and the bare levels the strained film's.", "bare_work_function_eV": 4.45}, "fit": "2 cells of Ag₃Sn(001) on 1 of Pd₂Ge(11-21), with [1-10] along [1-213], in 55.7 Å² and 93 atoms; the film is strained by +1.2% and −4.1% in the plane and +2.1% along its normal", "values": {"work_of_separation_J_per_m2": 1.96, "shortest_distance_across_A": 2.72, "contact_potential_eV": -0.48}, "standard_errors": {}, "definitions": {"work_of_separation_J_per_m2": "The energy to part the interface into two relaxed slabs, with the film still strained.", "shortest_distance_across_A": "The shortest distance between an atom of the substrate and one of the film.", "contact_potential_eV": "The film's work function less the substrate's, on the bare faces that join."}, "search": ["the learned potential PET-MAD, with D3's dispersion, relaxed 32 placings, and has a work of separation of 2.08 J/m² for this one", "Pd₂Ge ends, before relaxing and in one cell of its face, in Pd₂Ge₂, Pd₃ at 0.7 Å, PdGe at 1.2 Å, Pd₂Ge₂ at 2.5 Å", "Ag₃Sn ends, before relaxing and in one cell of its face, in AgSn, Ag₂ at 0.9 Å, Ag₂ at 2.6 Å"], "other_endings": [], "bonding": "shortest distance across 2.72 Å (Sn–Pd, the film's atom first); contacts within 1.17 times their covalent radii and 0.7 Å of both atoms' shortest: Sn–Pd 9.0 per nm² at 2.72–3.04 Å, Ag–Ge 7.2 per nm² at 2.72–2.91 Å, Ag–Pd 12.6 per nm² at 2.74–3.30 Å, Sn–Ge 1.8 per nm² at 3.00 Å", "structure": {"cell_A": [[7.524, 0.0, 0.0], [1.341, 7.403, 0.0], [0.0, 0.0, 40.32]], "symbols": "Ge Pd Pd Pd Pd Pd Pd Ge Ge Ge Pd Pd Pd Pd Pd Pd Ge Ge Ge Pd Pd Pd Pd Pd Pd Ge Ge Ge Pd Pd Pd Pd Pd Pd Ge Ge Ge Pd Pd Pd Pd Pd Pd Ge Ge Sn Ag Ag Ag Ag Ag Ag Sn Sn Ag Ag Ag Ag Ag Ag Sn Sn Ag Ag Ag Ag Ag Ag Sn Sn Ag Ag Ag Ag Ag Ag Sn Sn Ag Ag Ag Ag Ag Ag Sn Sn Ag Ag Ag Ag Ag Ag Sn", "substrate_atoms": 45, "positions_from_the_learned_potential_A": [[1.75, 6.91, 6.92], [3.29, 5.08, 7.13], [5.08, 2.94, 7.56], [7.86, 1.91, 7.49], [5.59, 0.02, 7.49], [8.15, 4.77, 8.02], [2.72, 0.24, 8.02], [5.58, 5.43, 7.92], [2.54, 2.88, 7.92], [6.2, 1.6, 9.3], [1.61, 7.09, 9.43], [3.4, 4.92, 9.87], [6.17, 4.05, 9.92], [3.79, 2.05, 9.91], [6.34, 6.85, 10.25], [1.0, 2.39, 10.25], [2.42, 0.1, 10.55], [8.34, 5.05, 10.55], [4.57, 3.54, 11.73], [6.17, 1.62, 11.79], [1.79, 6.86, 12.25], [4.55, 5.97, 12.29], [2.18, 3.99, 12.29], [3.41, 1.39, 12.68], [6.89, 4.3, 12.68], [0.81, 2.02, 12.89], [6.73, 6.97, 12.88], [2.94, 5.5, 14.12], [4.53, 3.59, 14.28], [6.34, 1.4, 14.64], [1.54, 0.5, 14.71], [8.09, 5.95, 14.68], [1.73, 3.32, 14.99], [5.27, 6.31, 15.01], [6.76, 3.92, 15.32], [3.77, 1.48, 15.31], [8.83, 7.36, 16.61], [2.93, 5.31, 16.62], [4.93, 3.33, 17.2], [7.6, 2.39, 17.13], [5.15, 0.52, 17.13], [7.63, 5.29, 17.39], [2.26, 0.57, 17.42], [5.22, 5.81, 17.51], [2.43, 3.04, 17.51], [2.27, 1.9, 33.4], [4.49, 3.75, 33.19], [4.91, 0.97, 32.48], [7.16, 2.84, 32.47], [3.36, 2.82, 30.74], [5.61, 4.69, 30.74], [3.82, 0.06, 29.9], [6.03, 1.9, 29.8], [2.27, 1.9, 28.13], [4.49, 3.75, 28.06], [4.92, 0.98, 27.18], [7.15, 2.83, 27.18], [3.38, 2.83, 25.5], [5.59, 4.68, 25.5], [3.82, 0.05, 24.62], [6.03, 1.9, 24.55], [2.27, 1.91, 22.82], [4.49, 3.76, 22.78], [4.93, 1.01, 22.01], [7.12, 2.85, 21.97], [3.41, 2.9, 20.15], [5.58, 4.7, 20.09], [3.83, 0.11, 19.63], [6.04, 1.93, 19.33], [6.7, 5.61, 33.4], [0.06, 0.05, 33.19], [1.82, 4.67, 32.48], [4.06, 6.54, 32.47], [7.79, 6.52, 30.74], [1.17, 0.99, 30.74], [0.73, 3.76, 29.9], [2.94, 5.61, 29.8], [6.7, 5.6, 28.13], [0.05, 0.05, 28.06], [1.83, 4.68, 27.18], [4.06, 6.53, 27.18], [7.81, 6.53, 25.5], [1.16, 0.98, 25.5], [0.73, 3.75, 24.62], [2.94, 5.6, 24.55], [6.71, 5.61, 22.82], [0.07, 0.06, 22.75], [1.84, 4.68, 21.99], [4.06, 6.51, 21.98], [7.77, 6.56, 20.14], [1.16, 1.03, 20.16], [0.73, 3.76, 19.57], [2.81, 5.75, 19.34]], "relaxed_positions_A": [[1.75, 6.91, 6.92], [3.29, 5.08, 7.13], [5.08, 2.94, 7.56], [7.86, 1.91, 7.49], [5.59, 0.02, 7.49], [8.15, 4.77, 8.02], [2.72, 0.24, 8.02], [5.58, 5.43, 7.92], [2.54, 2.88, 7.92], [6.2, 1.6, 9.3], [1.61, 7.09, 9.43], [3.4, 4.92, 9.87], [6.17, 4.05, 9.92], [3.79, 2.05, 9.91], [6.34, 6.85, 10.25], [1.0, 2.39, 10.25], [2.42, 0.1, 10.55], [8.34, 5.05, 10.55], [4.57, 3.54, 11.73], [6.17, 1.62, 11.79], [1.79, 6.86, 12.25], [4.55, 5.97, 12.29], [2.18, 3.99, 12.29], [3.41, 1.39, 12.68], [6.89, 4.3, 12.68], [0.81, 2.01, 12.89], [6.74, 6.96, 12.88], [2.95, 5.48, 14.13], [4.56, 3.56, 14.27], [6.38, 1.37, 14.64], [1.58, 0.5, 14.72], [8.08, 5.92, 14.69], [1.78, 3.3, 15.0], [5.27, 6.25, 15.02], [6.8, 3.89, 15.29], [3.81, 1.43, 15.25], [8.81, 7.35, 16.62], [2.89, 5.33, 16.67], [4.93, 3.35, 17.19], [7.61, 2.39, 17.12], [5.13, 0.52, 17.12], [7.58, 5.29, 17.41], [2.24, 0.56, 17.47], [5.19, 5.82, 17.52], [2.46, 3.01, 17.49], [2.29, 1.91, 33.48], [4.51, 3.76, 33.27], [4.93, 0.98, 32.55], [7.17, 2.85, 32.55], [3.38, 2.83, 30.82], [5.63, 4.7, 30.82], [3.83, 0.06, 29.98], [6.05, 1.91, 29.87], [2.29, 1.91, 28.21], [4.51, 3.76, 28.14], [4.94, 0.99, 27.26], [7.17, 2.84, 27.26], [3.4, 2.84, 25.58], [5.61, 4.69, 25.58], [3.84, 0.06, 24.7], [6.05, 1.91, 24.63], [2.29, 1.9, 22.83], [4.52, 3.76, 22.86], [4.96, 1.01, 22.03], [7.14, 2.85, 21.98], [3.43, 2.89, 20.22], [5.62, 4.69, 20.12], [3.87, 0.11, 19.66], [6.06, 1.92, 19.3], [6.72, 5.62, 33.48], [0.07, 0.06, 33.27], [1.84, 4.68, 32.55], [4.08, 6.55, 32.55], [7.81, 6.53, 30.82], [1.19, 1.0, 30.82], [0.74, 3.77, 29.98], [2.96, 5.61, 29.87], [6.72, 5.61, 28.21], [0.07, 0.06, 28.14], [1.85, 4.69, 27.26], [4.07, 6.54, 27.26], [7.83, 6.54, 25.58], [1.18, 0.99, 25.58], [0.74, 3.76, 24.7], [2.96, 5.61, 24.63], [6.74, 5.61, 22.83], [0.08, 0.06, 22.81], [1.87, 4.68, 22.02], [4.08, 6.5, 22.01], [7.79, 6.56, 20.22], [1.18, 1.04, 20.23], [0.77, 3.75, 19.57], [2.85, 5.73, 19.4]], "largest_force_eV_per_A": 0.021}, "run_times": ["structure search with the learned potential PET-MAD and D3 (93 atoms): 165 s on 16 vCPUs (AMD EPYC).", "r²SCAN+rVV10 relaxation of a slab in our DFT code, 3 runs (45 to 93 atoms): 30 to 185 s each on 16 vCPUs (AMD EPYC, Intel Xeon).", "r²SCAN+rVV10 single point of a slab in our DFT code, 3 runs (45 to 93 atoms): 34 to 292 s each on 16 vCPUs (AMD EPYC, Intel Xeon)."]}